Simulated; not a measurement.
{"formula": "PdSe2O5", "space_group": "C2/c", "property": "point defect", "of": {"defect": "Pd vacancy"}, "method": {"name": "HSE06 supercell at one k-point, with the atoms held where r²SCAN+rVV10 left them after a search in PBEsol, and corrected for its size", "program": "VASP 6.6.1, with our DFT code for the band gap and the permittivities, and pydefect 0.10.1 for the correction", "known_error": "This sort of defect wasn't checked systematically, but donors' levels deeper than 0.1 eV were 0.3 eV from measured ones on average, and anion vacancies' 0.5 eV."}, "notes": ["Charges from +2 to −2 were calculated, in a supercell of 80 atoms whose images lie 10.4 Å apart. There, at one mean-value k-point, away from Γ, VASP relaxed 26 defect structures with PBEsol, and then, with r²SCAN+rVV10, the best at each charge that the defect held. A relaxation stops, often at its first step in the second functional, once it is predicted to gain under 4 meV more in the first or 8 meV in the second, and that gain is counted. One that runs out of steps may have up to 50 meV left. The size correction (after Kumagai and Oba) uses a static permittivity of 5.7 to 8.3 by axis.", "At a charge of 0 or above, the vacancy's holes can bond the anions around it in many ways. So further starting structures brought those anions together, or moved one towards the empty site. The most promising new structures, if any, were also relaxed in r²SCAN+rVV10, and count where it finds them clearly lower. A still lower one isn't ruled out.", "Each charge's spin was chosen at a k-point that splits degenerate levels, and in PBEsol unless another came close there, so a higher one may be the true one. Only the nearest neighbours are listed, so longer bonds may be left out.", "In such a compound of Pd, HSE06's gap may be too wide as well as too narrow, and the levels' depths err with it.", "The remaining notes are on the crystal's structure and ground state.", "In our tests on compounds of Rh, Ir, Pd, Pt or Au with oxygen or a halogen, the gap in r²SCAN+rVV10 was typically 30 to 50% narrower than HSE06's, which may itself be too wide."], "caution": "Some of these results are doubtful; see the notes after them.", "values": {"host_band_gap_eV": 2.85, "stable_charges": null, "transition_levels": [{"charges": "+2/0", "above_valence_band_eV": null, "below_conduction_band_eV": null}, {"charges": "0/-2", "above_valence_band_eV": null, "below_conduction_band_eV": null}]}, "structure": {"cell": {"a": 12.172, "b": 5.598, "c": 7.065, "beta": 107.59}, "sites": [["Pd", "4a", 0, 0, 0], ["Se", "8f", 0.1397, 0.4115, 0.3208], ["O", "4e", 0, 0.5509, 0.25], ["O", "8f", 0.1296, 0.2299, 0.1266], ["O", "8f", 0.1292, 0.2314, 0.5076]], "relaxed_in": "r²SCAN+rVV10", "starting_structure": "a measured one from the Crystallography Open Database"}, "ground_state": {"method": "r²SCAN+rVV10", "program": "our DFT code", "energy_above_hull_meV_per_atom": 0, "magnetic_order": "none"}, "notes_on_the_results": {"notes": ["VASP then ran HSE06 on four of the defect's structures and on the perfect cell, with the atoms held. Those are the states that were stable in r²SCAN or might become so, and the hybrid hasn't tested any other charge. The valence-band top is the perfect cell's highest level, moved by r²SCAN's step from its k-point to the true top, and the gap of 2.9 eV is HSE06's by our DFT code.", "As the Fermi level rises through the gap, the defect's charge seems to go from +2 to 0, then −2. (+2/0) isn't settled, and came out 0.41 eV above the valence-band top and 2.45 eV below the conduction-band bottom. It takes more than one electron at once, but there the charge +1 lies 0.09 eV higher, so near that a negative U isn't shown. (0/−2) isn't settled: at a charge of −1, the search for a trapped hole found only one that has at most a quarter of its orbital on any one atom, and whose depth this method can't give. Such a carrier can still be a small polaron that one atom shares with its neighbours. By r²SCAN or r²SCAN+rVV10, with the self-interaction taken out, most that we examined had over two thirds of their orbital on seven atoms. Whatever that state's energy, the charges 0 and −2 cross 0.72 eV above the valence-band top and 2.13 eV below the conduction-band bottom. The charge of 0 may not be stable at all, since the state at a charge of −1 may lie lower.", "Counting from the valence-band top, the study from r²SCAN+rVV10's energies, in the same gap, has (+2/+1) at 0.43 eV; (+1/0) at 0.57 eV; (0/−2) unsettled at 0.60 eV. Not all of that study's levels are settled.", "At a charge of −2, its 4 nearest O (at first 2.02 Å away) move about 0.3 Å outwards. At a charge of 0, one O atom nearby moves 2.2 Å, into the empty site, and then has 1 O at 1.44 Å. At a charge of +2, with two unpaired electrons and 98% of the atoms' spin on two O, its 4 nearest O (at first 2.02 Å away) move by up to 0.2 Å outwards and 0.8 Å inwards, and two O have formed a bond of 1.22 Å.", "At a charge of +2, HSE06 leaves a force of 1.3 eV/Å, net of any in the perfect cell, on an atom, so that state might gain up to some tenths of an eV by relaxing."]}, "run_times": {"this_property": ["Our DFT code, r²SCAN single point, 2 runs (16 atoms): 14 s (48 k-points) and 14 s (200 k-points) on 4 vCPUs.", "Our DFT code, r²SCAN single point with band energies (16 atoms, 48 k-points, bands at 88 k-points): 10 s on 16 vCPUs (AMD EPYC).", "Our DFT code, r²SCAN single point with band energies, 2 runs (16 atoms): 13 s (48 k-points, bands at 26 k-points) and 14 s (108 k-points, bands at 4 k-points) on 4 vCPUs.", "Our DFT code, HSE06 single point with band energies (16 atoms, 75 k-points, bands at 2 k-points): 1.8 min on 16 vCPUs (AMD EPYC).", "Our DFT code, r²SCAN DFPT Γ-point phonons, permittivity and Born charges with their ground state (16 atoms, 120 k-points, further k-points of its own for the field's response): 1.9 min on 16 vCPUs (AMD EPYC).", "pydefect, finite-size charge corrections, 30 runs: 2 to 3 s each on 4 vCPUs, summing to 70 s.", "Its runs, timed or not, include those on the perfect crystal, and the semilocal search for the defect's structures."]}}